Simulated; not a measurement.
{"material": "amorphous Si₄₆Sn₁₅Te₃₉", "nominal_atomic_percent": {"Si": 46.0, "Sn": 15.0, "Te": 39.0}, "how_its_cells_were_made": "A learned potential (a NEP) cooled 6 melts of about 100 atoms (starting temperature 1200 K) at 0.7 K/ps, under 0.3 GPa, and another, PET-MAD, annealed them. VASP, in r²SCAN+rVV10 without spin, then relaxed each glass's atoms and volume at 0 K. The melts were cooled under a load, which was chosen to bring six trial glasses near their measured densities. So fast a quench leaves more disorder than a real glass has, and the composition may really crystallise or unmix.", "cell": "Number 5 of 6. One cell's values scatter about the glass's.", "atoms_in_the_cell": {"Si": 46, "Sn": 15, "Te": 39}, "structure": {"method": "A learned potential's quench, last relaxed in r²SCAN+rVV10 by our DFT code.", "cubic_cell_side_angstrom": 14.229, "positions_angstrom": {"Si": [[10.49, 5.19, 8.26], [10.93, 9.71, 9.51], [9.75, 7.78, 0.52], [3.61, 0.2, 13.14], [1.9, 12.51, 10.55], [3.31, 11.0, 11.61], [0.24, 11.05, 7.24], [12.19, 2.8, 13.14], [13.51, 13.01, 6.4], [2.33, 10.76, 6.21], [0.38, 9.05, 12.9], [7.07, 5.66, 12.55], [6.18, 10.59, 6.94], [8.67, 9.21, 4.21], [0.17, 11.25, 9.61], [12.69, 8.19, 9.53], [10.59, 4.62, 13.3], [6.19, 8.74, 10.38], [9.53, 9.08, 7.74], [4.83, 12.54, 12.39], [9.84, 5.5, 1.18], [7.51, 9.55, 12.2], [6.38, 9.55, 4.85], [11.41, 6.44, 12.0], [5.79, 6.4, 10.71], [8.7, 4.34, 9.54], [4.06, 9.61, 9.91], [9.33, 6.83, 6.95], [12.04, 11.79, 9.72], [2.9, 0.66, 7.88], [6.77, 2.22, 0.28], [3.54, 12.87, 8.88], [12.16, 5.98, 9.79], [6.54, 5.11, 8.88], [1.11, 0.29, 6.38], [6.99, 6.85, 7.29], [4.02, 10.81, 7.84], [0.35, 9.09, 10.58], [8.73, 4.07, 11.9], [7.63, 7.67, 13.7], [5.96, 2.81, 8.77], [7.24, 9.01, 8.29], [2.37, 8.0, 9.95], [9.79, 9.97, 11.57], [4.52, 2.16, 7.02], [11.09, 8.61, 13.01]], "Sn": [[0.38, 1.48, 1.41], [0.84, 4.94, 6.46], [5.04, 1.9, 11.15], [1.01, 0.43, 11.89], [12.29, 1.71, 3.5], [8.42, 2.87, 5.65], [8.97, 13.77, 2.34], [13.68, 8.59, 7.2], [14.02, 6.73, 1.91], [7.29, 5.42, 2.76], [13.38, 9.19, 3.46], [6.67, 13.42, 4.15], [3.44, 6.62, 0.4], [13.36, 2.11, 8.61], [1.17, 11.64, 2.83]], "Te": [[5.56, 1.88, 4.72], [2.75, 13.02, 4.96], [5.3, 11.07, 3.17], [3.69, 4.52, 6.96], [6.78, 11.57, 13.65], [5.74, 13.37, 10.12], [11.89, 0.75, 0.41], [0.1, 4.76, 9.5], [6.08, 7.86, 1.49], [12.87, 12.91, 3.94], [4.89, 0.75, 1.1], [12.0, 4.76, 2.42], [7.14, 12.9, 6.89], [5.43, 7.17, 5.27], [9.88, 0.46, 4.95], [5.36, 4.25, 13.92], [2.67, 9.73, 13.76], [8.03, 1.59, 12.38], [9.45, 6.78, 4.37], [1.67, 13.27, 0.41], [9.14, 7.01, 10.69], [2.15, 9.04, 4.32], [2.14, 7.64, 7.48], [11.5, 13.49, 7.89], [3.32, 5.99, 11.2], [8.5, 2.4, 2.07], [12.78, 10.26, 14.08], [9.62, 9.93, 1.96], [11.52, 3.51, 6.7], [0.13, 6.57, 13.28], [2.32, 2.12, 9.85], [11.62, 1.75, 10.9], [0.87, 2.27, 4.93], [0.44, 3.31, 13.4], [12.76, 6.96, 5.23], [8.35, 1.89, 8.54], [10.16, 10.54, 5.76], [10.5, 12.46, 11.66], [2.14, 5.51, 2.79]]}}, "density": {"method": "The volume that VASP's r²SCAN+rVV10 gave after the learned potential's quench.", "known_error": "It was about 4% under the measured density in 32 chalcogenide glasses and films.", "g_per_cm3": 4.64}, "thermal_conductivity": {"method": "Calculated by the harmonic theory of Allen and Feldman, in r²SCAN+rVV10 without spin, by our plane-wave PAW DFT code. That relaxed the cell's atoms again at its volume, to 0.003 eV/Å, and found its force constants by perturbation theory, at 300 eV and Γ. They were interpolated to 4×4×4 wavevectors, with the long-ranged forces of the Born charges. A mode's diffusivity sums its couplings to the others by the heat flux, and we gave that sum's delta function a Gaussian's standard deviation of 0.45 meV, which is four spacings of the lower half of the modes. The modes have Bose–Einstein statistics, and the structure is frozen at every temperature. Anharmonicity, the long free paths of sound waves, any electrons' heat and a film's interfaces are left out.", "known_error": "It usually reads low, and it failed its check on changes. For about 35 chalcogenide glasses and films at room temperature, it gave a median of about 0.75 of the measured value, and 0.6 to 1.15 for eight in ten. Most bulk selenides read about 0.7, as did Ge₂Sb₂Te₅, the best-measured film, while one laboratory's films and two Te-rich glasses mostly read high. It followed the changes among bulk Ge–Ga–Se glasses, but among like tellurides it did worse than assuming none. Other temperatures are unchecked, and many such glasses soften or crystallise below 600 K.", "at_300_k_w_per_m_k": 0.158, "along_x_y_and_z_at_300_k_w_per_m_k": [0.175, 0.154, 0.145], "by_temperature_w_per_m_k": {"100 K": 0.133, "150 K": 0.145, "200 K": 0.152, "250 K": 0.156, "300 K": 0.158, "400 K": 0.161, "500 K": 0.162, "600 K": 0.163}}, "dielectric_response": {"method": "Perturbation theory in r²SCAN+rVV10 by our DFT code, on one shifted k-point, with the ions' part from the harmonic modes at Γ. One soft mode can dominate that part in a cell.", "known_error": "These weren't checked against measurements, and defect levels in a quenched cell's gap can inflate them. In 99 chalcogenide cells the electronic constant was a median 6% above that of a method in VASP, and the static one 9%. In this cell, the program warned that the k-points may be too few for this response.", "electronic_dielectric_constant": 16.2, "static_dielectric_constant": 27.8, "mean_born_charges_e": {"Si": 0.79, "Sn": 2.78, "Te": -2.01}}, "run_times": ["r²SCAN+rVV10 relaxation, perturbation theory with a field and Allen–Feldman sums in our DFT code (100 atoms): 757 s on 16 vCPUs (AMD EPYC)."]}